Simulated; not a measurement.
{"formula": "Rb4NaPu3O12", "space_group": "C2/m", "property": "magnetic ground state among collinear orders", "method": {"name": "r²SCAN+U (U = 1 eV on Pu)", "program": "dft", "known_error": "Our tests don't give its error for the magnetic order of a compound of Np or Pu, and it can choose the wrong order, or give one to a crystal that really has none."}, "notes": ["The moments are spins alone, and a site's is that within a sphere whose radius is about 0.4 of its atom's shortest bond.", "A label such as Pu1 counts that element's sites, in the structure's order.", "The values with spin–orbit coupling rest on a further run, with no atom moved and the spins started along c. All the others leave it out. A small change in an actinide's spin doesn't show that the coupling matters little.", "The moments on plutonium are the spins alone, without the orbital moment, which opposes the spin and is usually as large or larger. The real moments on plutonium, and their order, may be quite different, or they may vanish.", "With a U, an order of the f orbitals can distort a crystal far more than it really does."], "caution": "Some of these results are doubtful; see the notes after them.", "structure": {"cell": {"a": 8.634, "b": 12.223, "c": 7.471, "beta": 125.08}, "sites": [["Rb", "2a", 0, 0, 0], ["Rb", "2b", 0, 0.5, 0], ["Rb", "4f", 0.25, 0.25, 0.5], ["Na", "2c", 0, 0, 0.5], ["Pu", "2d", 0, 0.5, 0.5], ["Pu", "4e", 0.25, 0.25, 0], ["O", "4g", 0, 0.2492, 0], ["O", "4i", 0.284, 0, 0.5001], ["O", "8j", 0.1202, 0.3795, 0.7407], ["O", "8j", 0.141, 0.1433, 0.7866]], "relaxed_in": "r²SCAN+U (U = 1 eV on Pu)", "starting_structure": "a calculated one from the Alexandria database"}, "values": {"magnetic_order": "ferrimagnetic", "kind_of_order_is_decided_in_this_method": true, "net_moment_μB_per_formula_unit": 3.0, "magnetisation_T": 0.11, "site_moments_μB": {"Pu1": -1.09, "Pu2": 1.83, "O1": -0.08, "O3": 0.04, "O2": 0.05, "O4": -0.11}, "with_spin_orbit": {"sizes_of_spin_moments_μB": {"Pu": {"from": 1.0, "to": 1.65}}, "net_spin_moment_μB_per_formula_unit": 2.74}, "without_it_on_the_same_k_points": {"sizes_of_spin_moments_μB": {"Pu": {"from": 1.09, "to": 1.83}}, "net_spin_moment_μB_per_formula_unit": 3.0}, "list_of_orders": [{"order": "the ground state's order (spins opposed in none of the Pu2–Pu2 pairs at 4.32 Å, all of the Pu1–Pu2 pairs at 4.32 Å and none of the Pu2–Pu2 pairs at 6.11 Å)", "energy_meV_per_magnetic_atom": -3.9}, {"order": "spins opposed in none of the Pu2–Pu2 pairs at 4.32 Å, half of the Pu1–Pu2 pairs at 4.32 Å and half of the Pu2–Pu2 pairs at 6.11 Å", "energy_meV_per_magnetic_atom": -2.0}, {"order": "spins opposed in none of the Pu2–Pu2 pairs at 4.32 Å, half of the Pu1–Pu2 pairs at 4.32 Å and all of the Pu2–Pu2 pairs at 6.11 Å", "energy_meV_per_magnetic_atom": -1.6}, {"order": "spins opposed in all of the Pu2–Pu2 pairs at 4.32 Å, all of the Pu1–Pu2 pairs at 4.32 Å and none of the Pu2–Pu2 pairs at 6.11 Å", "energy_meV_per_magnetic_atom": -0.2}, {"order": "parallel spins", "energy_meV_per_magnetic_atom": 0}]}, "ground_state": {"method": "r²SCAN+U", "program": "dft", "energy_above_hull_meV_per_atom": 0}, "notes_on_the_results": {"notes": ["By their coarse meshes of k-points, the list's energies can be several meV off.", "The crystal's structure is within 0.1 Å of space group I4/mmm.", "The crystal's relaxation began in space group Im-3m with 20 atoms in the primitive cell, and didn't keep that symmetry.", "Spins are opposed in all of the Pu1–Pu2 pairs at 4.32 Å and in all at 6.10 Å. The pairs that O bridges at over 140° are Pu–O–Pu at 4.32 Å (179 to 180°), 2/3 opposed.", "This is the lowest state found from 11 collinear starts. The list's distances and energies, per Pu, are from rougher runs with fewer k-points, on the structure relaxed from parallel spins. With the two compared states relaxed and with the full k-points, this state lies 4.0 meV per Pu below parallel spins. The list leaves out further states, from +1.5 up.", "The electrons with a U may settle in several states, and this is the lowest that a search found in this cell. The orbitals with a U have less symmetry than the starting structure, and the atoms were free to follow. A run that starts from free atoms' orbitals, with high parallel spins, ends instead in a metal. That lies 7 meV per atom above the lowest state that a search of the orbitals finds, with both on a starting guess that a learned potential had relaxed and DFT hadn't."]}}